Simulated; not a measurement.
{"formula": "CaCu(CO3)2", "space_group": "P-1", "property": "magnetic ordering temperature, exchange couplings and magnons", "method": {"name": "r²SCAN+U (U = 3 eV on Cu) fit to collinear orders' energies, with a classical Monte Carlo", "program": "The DFT code and UppASD 6.0.2", "known_error": "Our tests had too few crystals with such spins to give its error."}, "notes": ["These values belong to the calculated collinear order, which may well not be the real one, and another order would have others.", "The couplings are from the energies of collinear orders, with the relaxed crystal held. 38 runs were made, in cells of up to 40 atoms. The k-meshes have 24 to 60 points.", "Without a U, this fit gave KCuF₃ five times its measured temperature, so with spins on Cu its temperatures may be far too high.", "The Curie–Weiss temperature is much rougher than an ordering temperature, and can have the wrong sign where couplings compete.", "A coupling's neighbours are the number of such pairs that an atom of its first site has, on average.", "With the same couplings, quantum spins S would have mean-field and Curie–Weiss temperatures (S + 1)/S times as large as these classical ones.", "With a U the couplings and magnons may still be too strong. Classical spins order too low, which can hide that in the temperature.", "The remaining notes are on the crystal's structure and ground state.", "In our tests on ten oxides and oxychlorides of divalent Cu, the gap in r²SCAN with a U missed measured ones by 0.4 eV on average, and was from 1.0 too narrow to 0.4 too wide.", "r²SCAN+U can choose the wrong magnetic order, or give one to a crystal that really has none.", "With a U, an order of the d orbitals can distort a crystal far more than it really does."], "caution": "Some of these results are doubtful; see the notes after them.", "structure": {"cell": {"a": 4.615, "b": 4.907, "c": 5.855, "alpha": 92.38, "beta": 109.8, "gamma": 117.13}, "sites": [["Ca", "1a", 0, 0, 0], ["Cu", "1g", 0, 0.5, 0.5], ["C", "2i", 0.4928, 0.2748, 0.7291], ["O", "2i", 0.2257, 0.3019, 0.7289], ["O", "2i", 0.2385, 0.4809, 0.2814], ["O", "2i", 0.4908, 0.0194, 0.7526]], "relaxed_in": "r²SCAN+U (U = 3 eV on Cu)", "starting_structure": "a calculated one from the Alexandria database"}, "values": {"curie_temperature_K": 1.3, "mean_field_temperature_K": 8.9, "curie_weiss_temperature_K": 8.9, "model_keeps_the_order": true, "magnon_bandwidth_meV": 9.2, "mean_spins_with_what_they_induce_μB": {"Cu": 1.0}, "chief_couplings": [{"pair": "Cu–Cu", "distance_Å": 4.61, "neighbours": 2, "J_meV": 1.13}, {"pair": "Cu–Cu", "distance_Å": 4.91, "neighbours": 2, "J_meV": 0.03}]}, "ground_state": {"method": "r²SCAN+U", "program": "dft", "energy_above_hull_meV_per_atom": 4, "magnetic_order": "ferromagnetic", "kind_of_order_is_decided_in_this_method": false}, "notes_on_the_results": {"notes": ["They are fitted to E = −Σ J e·e over pairs of unit vectors, so a positive J favours parallel spins. There are 7 couplings, out to 7.5 Å, which take in those of longer bonds. Of the couplings, 5 are too small to tell from none, and taken as none. The fit misses the energies by 0.04 meV per spin, where those energies span 2.4 meV per spin. So large a misfit could hide weak couplings that matter, so the results are rough.", "All of one atom's couplings add up to: Cu +2.31 meV.", "In the model this order is stable against every small turn, so no spiral, canting or other order lies lower.", "In one direction its order has next to no stiffness, since its layers or chains are hardly coupled or since couplings cancel, and a lone layer or chain of such spins never quite orders. So the Monte Carlo's figure is only an estimate: the temperature at which the order spreads across the finite sample that was simulated, or across one of its layers. Whether and where the real crystal orders would depend on its anisotropy and on quantum fluctuations, which are left out.", "The magnons are from linear spin-wave theory without anisotropy, and some spins twist almost freely, at least in one direction, so no stiffness is given for the long waves.", "The remaining notes are on the crystal's structure and ground state.", "The crystal's relaxation began in space group R-3 with 10 atoms in the primitive cell, and didn't keep that symmetry.", "The magnetic order is undecided, since an opposed order that is relaxed from the starting structure is too close to parallel spins to rank.", "The gap depends on the order: in r²SCAN+U and on the same k-points, another state, with opposed spins and no net moment, has a gap that is 0.08 eV wider.", "A state with opposed spins, in a cell of another shape, lies about as low, and the real crystal may be in it."]}, "run_times": {"this_property": ["r²SCAN+U single point, 38 runs (spin-polarised): from 8 s (20 atoms, 40 k-points) to 22 s (40 atoms, 3×3×3 k-mesh) on 16 vCPUs (AMD EPYC), summing to 9.2 min.", "UppASD, classical Heisenberg Monte Carlo temperature scan with the model's ground state and spin waves (1 spin and 2 couplings per cell, supercells of some thousands of spins): 35 s on 16 vCPUs (AMD EPYC).", "Together these used 2.6 vCPU-hours."]}}